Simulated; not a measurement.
{"formula": "BaNd2ZnO5", "space_group": "I4/mcm", "property": "relaxed structure and ground state", "method": {"name": "PBE0", "program": "our DFT code", "in_general": "The crystal is relaxed with density functional theory in our DFT code, a plane-wave PAW code, using PBE0, a hybrid functional with a quarter of exact exchange, with spin. DFT starts from a learned potential's guess (PET-MAD or PET-OMat) where that lies near the starting structure, and from the starting structure too where the guess goes far. A few collinear magnetic orders are tried wherever a moment survives, and the relaxation keeps the starting symmetry unless such an order lowers it. All this is at 0 K, for perfectly ordered crystals, without zero-point energy, spin–orbit coupling, a Hubbard U or long-range dispersion forces. Here r²SCAN relaxes each crystal first and searches its magnetic orders. PBE0 then relaxes it again on a coarser k-mesh, and its energy is corrected to the usual mesh by the change that r²SCAN shows between the two. In HSE06, where we tested it, that leaves an error of about 2 meV per atom in an insulator, and up to 20 in a metal. Where both functionals give a crystal no moments and a gap of over 0.15 eV, and r²SCAN shows that the coarser mesh displaces its structure, that is corrected in the same way.", "caveats": ["Holding 4f in the core can leave false steps in formation energy against La and Lu, which keep it in the valence. We haven't measured them in PBE0. A frozen 4f shell overstates the lanthanides' contraction. In our r²SCAN tests against measured cells, insulators' volumes were typically 2% too large with Pr or Nd and 1 to 2% too small with Dy to Tm, against 0.5% too large with Y, La or Lu.", "Our PAW files hold the 4f electrons of Nd in the core, as those of a trivalent ion, so its 4f moments and levels are left out unless a method treats that shell by name."]}, "notes": ["Nd is calculated as trivalent, with its 4f electrons held in the core, so their moment and levels are left out. Its PAW file is pslibrary's, regenerated by Quantum ESPRESSO 7.5's atomic code with an added f projector that was set by agreement with VASP.", "Holding 4f in the core can leave false steps in formation energy against La and Lu, which keep it in the valence. We haven't measured them in PBE0. A frozen 4f shell overstates the lanthanides' contraction. In our r²SCAN tests against measured cells, insulators' volumes were typically 2% too large with Pr or Nd and 1 to 2% too small with Dy to Tm, against 0.5% too large with Y, La or Lu."], "values": {"volume_Å3_per_atom": 14.68, "density_g_per_cm3": 7.18, "formation_energy_eV_per_atom": -2.887, "band_gap_eV": 5.28, "least_direct_gap_eV": 5.48, "magnetic_order_without_4f_moments": "none"}, "structure": {"cell": {"a": 6.762, "c": 11.557}, "sites": [["Ba", "4a", 0, 0, 0.25], ["Nd", "8h", 0.1729, 0.6729, 0], ["Zn", "4b", 0, 0.5, 0.25], ["O", "4c", 0, 0, 0], ["O", "16l", 0.1442, 0.6442, 0.3691]], "relaxed_in": "PBE0", "starting_structure": "a measured one from the Crystallography Open Database", "before_relaxation": {"space_group": "I4/mcm", "cell": {"a": 6.775, "c": 11.548}, "sites": [["Ba", "4a", 0, 0, 0.25], ["Nd", "8h", 0.174, 0.674, 0], ["Zn", "4b", 0, 0.5, 0.25], ["O", "4c", 0, 0, 0], ["O", "16l", 0.146, 0.646, 0.369]]}}, "measured": ["Measured at an unlisted temperature: a = 6.775 Å and c = 11.548 Å (Müller-Buschbaum and Sonne, Journal of the Less Common Metals, 1990; COD 2002509). The relaxed volume is 0.3% smaller. In the measured cell, the relaxed fractional coordinates put every atom within 0.02 Å of its measured place."], "notes_on_the_results": {"notes": ["Relaxed BaNd₂ZnO₅: space group I4/mcm, 18 atoms in the primitive cell, 14.68 Å³ per atom, 7.18 g/cm³", "Neighbours: Ba has 10 O (2 at 2.89 and 8 at 2.94 Å). Nd has 8 O (2 at 2.31, 2 at 2.50 and 4 at 2.63 Å). Zn has 4 O at 1.95 Å [ZnO₄ tetrahedron, angles 90 to 120°]. O1 has 4 Nd at 2.50 Å and 2 Ba at 2.89 Å. O2 has 1 Zn at 1.95 Å, 3 Nd (1 at 2.31 and 2 at 2.63 Å) and 2 Ba at 2.94 Å. The shortest Nd–Nd distance is 3.31 Å, Nd–Zn 3.33 Å, Ba–Zn 3.38 Å and Ba–Nd 3.82 Å.", "Formation energy: −2.887 eV per atom, from bcc Ba (space group Im-3m), double hcp Nd (space group P6_3/mmc), hcp Zn (space group P6_3/mmc) and O₂ molecules.", "Magnetism: no moments. Nd's 4f moment is left out, since its 4f electrons are held in the core.", "r²SCAN had relaxed the crystal to 14.72 Å³ per atom.", "Band gap (PBE0): 5.28 eV, indirect, from Γ to the zone-boundary point k = (0, 0, 1). The least direct gap is 5.48 eV, at the zone-boundary point k = (0, 0, 1). On this structure r²SCAN's gap is 3.50 eV, and its least direct gap is 3.74 eV. Here k is in the reciprocal axes of the conventional cell."]}, "run_times": {"this_calculation": ["The learned potential PET-OMat, first guess at the structure, which DFT may not use (18 atoms): 9 s on 4 vCPUs (AMD EPYC).", "Our DFT code, r²SCAN single point, 4 runs (18 atoms): from 4 s (16 k-points) to 11 s (32 k-points, spin-polarised) on 4 vCPUs (AMD EPYC), summing to 34 s.", "Our DFT code, r²SCAN relaxation (18 atoms, 32 k-points, 5 steps): 8 s on 4 vCPUs (AMD EPYC).", "Our DFT code, PBE0 relaxation (18 atoms, 16 k-points, 4 steps): 2.0 min on 16 vCPUs (Intel Xeon).", "Our DFT code, r²SCAN single point with band energies, 2 runs (18 atoms, 32 k-points): 6 s (bands at 7 k-points) and 9 s (bands at 42 k-points) on 4 vCPUs (AMD EPYC).", "Our DFT code, PBE0 single point with band energies (18 atoms, 3×3×3 k-mesh, bands at 2 k-points): 60 s on 16 vCPUs (AMD EPYC).", "Together these used 53 vCPU-minutes."]}}